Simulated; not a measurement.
{"formula": "Ca6GaN5", "space_group": "P6_3/mcm", "property": "point defect", "of": {"defect": "O on N's site", "site": ["N", "4d", "1/3", "2/3", 0]}, "method": {"name": "r²SCAN supercell at one k-point, searched from several starting structures in PBEsol, corrected for its size, and set against HSE06's band edges", "program": "VASP 6.6.1, with our DFT code for the band edges and the permittivity, and pydefect 0.10.1 for the correction"}, "notes": ["Only the nearest neighbours are listed, so longer bonds may be left out."], "caution": "Some of these results are doubtful; see the notes after them.", "values": {"host_band_gap_eV": 1.63, "stable_charges": [1, 0], "transition_levels": [{"charges": "+1/0", "above_valence_band_eV": 1.6, "below_conduction_band_eV": 0.03, "kind": "shallow donor"}], "formation_energy_with_fermi_level_at_valence_band_top_eV": {"+1": -1.35, "0": 0.25}, "formation_energy_with_fermi_level_in_mid_gap_eV": -0.54, "growth_for_these_energies": {"favours_the_defect": "most", "chemical_potentials_from_elements_at_0_K_eV": {"O": -5.84, "N": -1.5}, "in_equilibrium_with": ["solid Ca₂N from the Materials Project", "solid CaO from the Materials Project", "solid Ca₅Ga₂N₄ from the Materials Project"]}}, "structure": {"cell": {"a": 6.287, "c": 12.131}, "sites": [["Ca", "12k", 0.4099, 0, 0.1228], ["Ga", "2a", 0, 0, 0.25], ["N", "4d", "1/3", "2/3", 0], ["N", "6g", 0.7036, 0, 0.25]], "relaxed_in": "r²SCAN", "starting_structure": "a calculated one from the Materials Project"}, "ground_state": {"method": "r²SCAN", "program": "our DFT code", "energy_above_hull_meV_per_atom": 0, "magnetic_order": "none"}, "notes_on_the_results": {"notes": ["Charges from +1 to −1 were calculated, in a supercell of 72 atoms whose images lie 10.9 Å apart. There, at one mean-value k-point, away from Γ, VASP relaxed ten defect structures with PBEsol, and then, with r²SCAN, the best at each charge that the defect held. A relaxation stops, often at its first step in the second functional, once it is predicted to gain under 4 meV more in the first or 8 meV in the second, and that gain is counted. One that runs out of steps may have up to 50 meV left. The size correction (after Kumagai and Oba) uses a static permittivity of 13.4 to 14.7 by axis. Of two sites it is on the one that is lowest at a charge of +1, by 0.91 eV in PBEsol. Its other charges were started only there, and on another site its levels may differ.", "Aligned by the mean electrostatic potential, HSE06's valence-band top lies 0.47 eV below r²SCAN's, and its conduction-band bottom 0.10 eV above r²SCAN's, whose gap is 1.06 eV with the supercell's settings. Unless it is said below, a deep level stays put while those edges move, so its depth changes by that edge's shift.", "The level (+1/0) is shallow: no deeper state of its electron was found by a search that began in PBEsol, and a hydrogen-like model with a calculated band mass of 0.39 free-electron masses binds it by roughly 0.026 eV.", "At a charge of +1, it has 6 Ca at 2.45 Å, where N had 6 Ca at 2.42 Å.", "At a charge of −1 the extra electrons spread widely from each of the search's usual starting structures that settled in PBEsol, whose conduction band lies too low. So three distorted starting structures were relaxed again at a k-point where that band lies 0.57 eV higher. None gave a settled structure with those electrons localised in the gap. A DX centre isn't ruled out.", "N₂ and O₂ are taken as no richer than at 1000 K and 1 bar, and all else is at 0 K. With the Fermi level less than 1.35 eV above the valence-band top its energy is below zero, so it would form until it had pushed the Fermi level back.", "The remaining notes are on the crystal's structure and ground state.", "At its size, the gap in r²SCAN is typically 20 to 40% too narrow, by our tests, and can be under half the real one."], "on_the_method": {"known_error": "Twenty donors' levels were 0.15 eV from measured ones on average, but the seven deeper than 0.1 eV were 0.4 off and the worst 1.4; formation energies were 0.5 eV off for Schottky and Frenkel pairs, nearly all in halides, and a like calculation of neutral oxygen vacancies was 0.8 eV off."}}, "run_times": {"this_property": ["Our DFT code, r²SCAN single point (24 atoms, 32 k-points): 11 s on 4 vCPUs (AMD EPYC).", "Our DFT code, HSE06 single point with band energies (24 atoms, 75 k-points, bands at 1 k-point): 2.5 min on 16 vCPUs (AMD EPYC).", "Our DFT code, r²SCAN single point with band energies (24 atoms, 75 k-points, bands at 4 k-points): 15 s on 4 vCPUs (AMD EPYC).", "Our DFT code, r²SCAN DFPT Γ-point phonons, permittivity and Born charges with their ground state (24 atoms, 75 k-points, further k-points of its own for the field's response): 82 s on 16 vCPUs (AMD EPYC).", "pydefect, finite-size charge corrections, 9 runs: 2 to 3 s each on 4 vCPUs (AMD EPYC), summing to 21 s.", "Its runs, timed or not, include those on the perfect crystal, and any on an element, but not those behind its hull of competing phases."]}}